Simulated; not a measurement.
{"formula": "ScCo2RhC", "space_group": "P4/mmm", "property": "optical response and colour of a metal", "method": {"name": "r²SCAN", "program": "dft", "known_error": "In our tests on 21 metals, its reflectance near 633 nm missed the measured one by 4 percentage points in the median, but by 19 to 28 in copper, TiN and AuAl₂, and in an earlier test by 38 in VN."}, "notes": ["The spectrum is that of independent particles, without local fields or spin–orbit coupling. The free electrons' damping isn't calculated, but taken as 0.1 eV. The transitions between bands are smeared by 0.1 eV, and their lifetimes, which would smooth peaks and dips, are left out.", "A reflectance is a flat surface's at normal incidence, and the colour is that of its mirror reflection in daylight. They and ε are means over polarisations. The film is free-standing and has that mean ε, and the sunlight is AM1.5G. The sphere is far smaller than the wavelength, and a value for a range is a mean over photon energy.", "These are the figures of the magnetic order that is given, and can change much with that order. The plasma energy and colour can be far off if the moments are false.", "The remaining notes are on the crystal's structure and ground state.", "r²SCAN puts the magnetic metals Cr, Fe and Co too low in energy beside many of their compounds, so one that has been made can seem unstable, most of all where that element is among its competing phases.", "r²SCAN can give a metal moments that are too large, or that the real one lacks, and can choose the wrong order."], "caution": "Some of these results are doubtful; see the notes after them.", "structure": {"cell": {"a": 3.823, "c": 4.125}, "sites": [["Sc", "1a", 0, 0, 0], ["Co", "2e", 0, 0.5, 0.5], ["Rh", "1c", 0.5, 0.5, 0], ["C", "1d", 0.5, 0.5, 0.5]], "relaxed_in": "r²SCAN", "starting_structure": "a calculated one from the Alexandria database"}, "values": {"unscreened_plasma_energy_of_free_electrons_eV": null, "polarisation_of_plasmon_and_onset": "none, as they are those of the mean ε", "lowest_plasmon_eV": null, "interband_onset_eV": null, "reflectance_percent": {"450 nm": 51, "550 nm": 51, "633 nm": 50, "650 nm": 51}, "permittivity_at_633_nm": {"ε1": 7.7, "ε2": 21}, "interband_ε2": {"0.5 eV": 36, "0.75 eV": 29, "1 eV": 26, "1.25 eV": 28, "1.5 eV": 27, "2 eV": 21, "3 eV": 16, "5 eV": 8.3}, "colour_CIELAB": {"L*": 76, "a*": 0, "b*": 0, "C*": 0}, "sunlight_absorbed_by_an_opaque_piece_percent": 48, "daylight_through_a_10_nm_film_percent": 21, "width_of_hyperbolic_range_eV": 0.0, "absorption_of_a_small_sphere_in_water_um2_per_um3": {"400 to 700 nm": 12, "700 to 1350 nm": 3.8}, "mean_interband_ε2_from_800_to_2500_nm": 29}, "ground_state": {"method": "r²SCAN", "program": "dft", "energy_above_hull_meV_per_atom": 150, "magnetic_order": "antiferromagnetic"}, "notes_on_the_results": {"notes": ["In this method it is a semimetal, whose few free carriers depend on how the Fermi level is smeared. Their plasma energy comes out about 1.4 eV (1.4 across c and 1.3 along c), which is too rough to count as a value, and the plasmon gets none either.", "The mean ε₂ of the transitions between bands is already over 1 at 0.3 eV, the lowest energy that is looked at, so no onset is given.", "At 633 nm, depending on the polarisation, it reflects 48% across c and 55% along c, a contrast of 7 points.", "The absorption of a small sphere of it in water has no strong, clear peak between 0.5 and 5 eV, but rises to 62 μm² per μm³ by 5 eV. The sphere's plasmon needs ε₁ near −3.5 and a small ε₂.", "From 3.21 eV to 3.43 eV, ε₁ is negative for one polarisation and positive for another, and that is the widest of several such stretches. But to count as hyperbolic it has to be larger in size than ε₂ in both, and no such range is 0.05 eV wide. Within that stretch it comes nearest at 3.32 eV, where ε is −0.17 + 14i across c and 3.4 + 15i along c."]}, "run_times": {"this_property": ["r²SCAN single point with independent-particle optics (5 atoms, 1,400 k-points, 700-point k-mesh for the optics, 75 bands, k·p interpolation between the k-points, spin-polarised): 2.1 min on 4 vCPUs (Intel Xeon)."]}}